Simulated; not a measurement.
{"formula": "C14H12N2O4", "space_group": "P-1", "property": "spin–orbit splittings at the band edges", "method": {"name": "r²SCAN with spin–orbit coupling", "program": "dft", "known_error": "In our tests on 11 semiconductors with no atom heavier than tellurium, r²SCAN's split-off energies were typically 5% under the measured ones (in Carrier and Wei, arXiv:cond-mat/0403409), while its gaps are usually too narrow, and its spin splittings have had only one test against measurement (Sakano et al., arXiv:1205.3005)."}, "notes": ["The bands, and so the gap, were made self-consistent with spin–orbit coupling, with no atom moved.", "The crystal has an inversion, which with time reversal keeps every level twofold, so no band's spins are split.", "Coordinates of k are in the reciprocal axes of the conventional cell.", "The remaining notes are on the crystal's structure and ground state.", "In a crystal of molecules, the gap in r²SCAN+rVV10 was typically 35 to 45% narrower than by G₀W₀ in our tests."], "values": {"r²SCAN_gap_without_the_coupling_eV": 3.12, "r²SCAN_gap_with_the_coupling_eV": 3.12, "valence_top_at": "zone-boundary point k = (0, 0.5, 0)", "conduction_bottom_at": "zone-boundary point k = (0, 0.5, 0)", "valence_spin_splitting_meV": 0, "valence_spin_splitting_coefficient_α_eV_Å": 0, "conduction_spin_splitting_meV": 0, "conduction_spin_splitting_coefficient_α_eV_Å": 0}, "structure": {"cell": {"a": 3.745, "b": 8.785, "c": 9.513, "alpha": 108.91, "beta": 94.84, "gamma": 99.5}, "sites": [["C", "2i", 0.0572, 0.4972, 0.2109], ["C", "2i", 0.2217, 0.4302, 0.306], ["C", "2i", 0.237, 0.0551, 0.8459], ["C", "2i", 0.246, 0.758, 0.3829], ["C", "2i", 0.4109, 0.5331, 0.4471], ["C", "2i", 0.4162, 0.9656, 0.9293], ["C", "2i", 0.4207, 0.7012, 0.484], ["H", "2i", 0.0925, 0.5807, 0.8985], ["H", "2i", 0.1311, 0.2659, 0.8483], ["H", "2i", 0.1939, 0.2981, 0.2704], ["H", "2i", 0.2419, 0.8873, 0.4093], ["H", "2i", 0.3988, 0.8363, 0.8684], ["H", "2i", 0.4374, 0.2097, 0.4104], ["O", "2i", 0.063, 0.9806, 0.72], ["O", "2i", 0.2746, 0.2135, 0.9168], ["N", "2i", 0.0678, 0.6586, 0.2483]], "relaxed_in": "r²SCAN+rVV10", "starting_structure": "a measured one from the Crystallography Open Database"}, "ground_state": {"method": "r²SCAN+rVV10", "program": "dft", "energy_above_hull_meV_per_atom": 216, "magnetic_order": "none"}, "notes_on_the_results": {"notes": ["Without the coupling, neither edge is a threefold level that lies clear of the other bands, so no split-off energy is given.", "The remaining notes are on the crystal's structure and ground state.", "Its volume ends 6% smaller than in the measured structure from which it began. The calculation leaves out thermal and zero-point expansion."]}, "run_times": {"this_property": ["r²SCAN single point, 2 runs (32 atoms): 5 s (36 k-points) and 13 s (160 k-points) on 16 vCPUs (AMD EPYC).", "r²SCAN single point with band energies, 2 runs (32 atoms, 36 k-points): 6 s (bands at 7 k-points) and 10 s (bands at 100 k-points) on 16 vCPUs (AMD EPYC).", "r²SCAN+SOC single point with band energies (32 atoms, 36 k-points, with a search for the band edges over many further k-points): 15 s on 16 vCPUs (AMD EPYC).", "Together these used 13 vCPU-minutes."]}}